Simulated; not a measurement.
{"step": "Hf(NH2)Cl* → Hf(NH)Cl* + H*", "face": "HfN(100)", "about": "Part of a network of reactions for the thermal atomic layer deposition of HfN on itself. The slab was cut from the crystal at rev-vdW-DF2's lattice (a = 4.529 Å), and is 6.9 Å thick, with its lowest 50% of atoms held and Hf and N outermost. In rev-vdW-DF2 it had the lowest surface energy of 6 endings with the film's own formula, of 6 low-index faces that aren't polar, each in its smallest cell. In rev-vdW-DF2's tests of this slab with Cl, CO and an adatom, a finer k-mesh than the energies' moved an energy of adsorption by up to 0.02 eV (1.1%), a wider cell (where the site was the same) by 0.01 eV (0.6%), and more held layers by 0.07 eV (3.0%), where the percentages are of those energies' mean size. Its low work function can bring the program's warning of density in the vacuum, but 7.5 Å more vacuum moved the energies of NH₃, NH₂ and Br by at most 0.001 eV (0.1% of their binding). Vibrations are taken on a rigid slab, so by the reduced mass the stretch of a bond to one of its N, other than H's, can be a quarter or more too low.", "method": "Plane-wave PAW DFT in our DFT code. rev-vdW-DF2 made the structures and vibrations, from starts that learned potentials proposed, and r²SCAN+rVV10, optB88-vdW and RPBE are single points on those structures. optB88-vdW is close kin to rev-vdW-DF2, so their agreement shows little, and RPBE has no dispersion, so it binds large fragments too weakly. A star marks what is adsorbed. Each fragment is alone in its cell on a clean face, where a film that grows is crowded and rough. Energies are electronic, with no zero-point energy unless they say so. The slab is Hf40N40, with its lowest 40 atoms held, in a cell of 1.03 nm² by 22.5 Å, with a dipole correction. Its k-mesh is 2×2 shifted for structures and 3×3 for energies, which are extrapolated from a Gaussian smearing of 0.2 eV. Each energy had a search for lower electronic states. rev-vdW-DF2's also tested for a magnet, and the other methods have spin only where it found one. Wavenumbers are with the slab held still, so by the reduced mass the stretch of a bond to one of its atoms is too low, by up to about half where that atom is much the lighter. Reactants and products are each at their lowest found, and apart, from runs that aren't among those timed here. Atoms count as bonded within 1.22 times the sum of their covalent radii plus 0.1 Å, and hollows of different stacking aren't told apart.", "search": "The learned potential PET-MAD began 18 scans and 40 guesses with the bonds half made, and refined the lowest, which it also tried at 24 other places. Another learned potential climbed from 32 copies of the lowest tops. DFT tried 2 of the lowest paths, and a lower one may exist. Moves between sites and conformers are taken to be faster than the step. One calculator jumped between all these structures, which is the likely cause of any warning on its trajectory's energy.", "known_errors": ["Against 15 barriers of small molecules on Ru, Rh, Ir and NiAl, derived from measurements (three are those of functionals that match molecular beams, one of them RPBE), the mean absolute error was 0.41 eV (46% of the mean size) in rev-vdW-DF2, 0.50 (55%) in r²SCAN+rVV10, 0.35 (39%) in optB88-vdW and 0.16 (18%) in RPBE. On average rev-vdW-DF2 put the 7 from the gas 0.56 eV (77%) too low, the 5 splittings on the surface 0.29 eV (31%) too low and the 3 recombinations 0.28 eV (22%) too high. In rev-vdW-DF2, 29 differences between them of over 0.2 eV (0.87 on average) were 58% off, and 86% had the right sign. So rev-vdW-DF2 missed our pass mark (0.2 eV and 25%, with differences under 50% off and 85% right in sign). RPBE met it. Trends between faces are barely tested. No measured case had a halogen, a precursor or a large ligand, or was on Mo or a silicide.", "In all 26 whole reactions that were checked against tabulated enthalpies (of metal halides, carbonyls and RuO₄), all four methods put the way from the gaseous precursor to the film too far uphill, by a mean 1.6 to 1.9 eV a molecule (47% to 57% of the mean size). Their spread doesn't show this error, and how it's shared among the steps is unknown.", "A random 162 steps were searched again on PET-MAD alone, about three times as hard and from another seed. In rev-vdW-DF2 its top was over 0.1 eV lower (about 14% of a typical barrier) in 24, and that much higher in 11. Only 10 of the lower ones were converged saddles that lead to the products, and those were at most 0.5 eV lower.", "As a test of the program alone, VASP made r²SCAN+rVV10 single points on the same structures for 1099 steps of smaller fragments without spin. Its barriers differed from our DFT code's by a mean 0.004 eV (0.6% of their mean size), and by at most 0.03."], "outcome": "The top is a saddle that was converged on DFT's forces, with a negative curvature along its mode. DFT relaxations from its two sides gave the structures before and after it. Those could stop at 0.05 eV/Å, so either may be a shelf and no true minimum.", "top_above_the_reactants_eV": {"rev-vdW-DF2": 0.81, "r²SCAN+rVV10": 0.83, "optB88-vdW": 0.83, "RPBE": 0.84, "range": "0.03 eV, 4% of their mean size (0.02 eV without RPBE)"}, "reaction_energy_eV": {"rev-vdW-DF2": -0.29, "r²SCAN+rVV10": -0.53, "optB88-vdW": -0.44, "RPBE": -0.42, "range": "0.24 eV, 57% of their mean size (0.24 eV without RPBE)", "signs": "agree"}, "rates": {"about": "By transition-state theory, at kT/h over the highest in free energy of the top and the two sides, with no tunnelling, diffusion or count of equivalent paths. Where two fragments meet, a constant is per site, and is to be multiplied by both coverages. The adsorbate's atoms vibrate harmonically on a rigid slab, with imaginary modes and those under 50 cm⁻¹ raised to that, which understates the entropy of what is loosely bound.", "°C": [200, 300, 400], "forward": {"rev-vdW-DF2_zero_point_change_to_the_top_eV": -0.16, "rev-vdW-DF2_prefactor_over_the_top_at_300_°C_per_s": "6.0e+12", "log10_rate_constant_per_s": {"rev-vdW-DF2": [5.8, 7.1, 8.0], "r²SCAN+rVV10": [5.6, 6.9, 7.8], "optB88-vdW": [5.5, 6.8, 7.8], "RPBE": [5.5, 6.8, 7.7], "range": [0.3, 0.3, 0.3], "range_without_RPBE": [0.3, 0.3, 0.2]}}, "backward": {"rev-vdW-DF2_zero_point_change_to_the_top_eV": 0.01, "rev-vdW-DF2_prefactor_over_the_top_at_300_°C_per_s": "5.0e+12", "log10_rate_constant_per_s": {"rev-vdW-DF2": [0.9, 3.0, 4.4], "r²SCAN+rVV10": [-1.9, 0.6, 2.4], "optB88-vdW": [-1.0, 1.4, 3.1], "RPBE": [-0.9, 1.5, 3.2], "range": [2.8, 2.4, 2.0], "range_without_RPBE": [2.8, 2.4, 2.0]}}}, "in_rev-vdW-DF2": {"apart": {"Hf(NH2)Cl*": "Hf to 4 Hf and 1 N; Cl to 1 Hf; N to 1 Hf", "Hf(NH)Cl*": "Hf to 4 Hf and 1 N; Cl to 1 Hf; N to 1 Hf", "H*": "H to 1 Hf"}, "along_the_path": {"before": {"eV_against_the_top_on_the_structures_mesh": -0.8, "parting_N3–H4_Å": 1.03, "bonded": "Hf to 4 Hf and 1 N; Cl to 1 Hf; N to 1 Hf"}, "top": {"eV_against_the_top_on_the_structures_mesh": 0.0, "parting_N3–H4_Å": 1.41, "bonded": "Hf to 4 Hf and 1 N; Cl to 1 Hf; N to 1 Hf"}, "after": {"eV_against_the_top_on_the_structures_mesh": -1.63, "parting_N3–H4_Å": 2.9, "bonded": "Hf to 4 Hf and 1 N; Cl to 1 Hf; N to 1 Hf; H to 1 Hf"}}, "at_the_top": {"bonds_to_the_slab_Å": {"Hf1–N(s)": [2.09], "Hf1–Hf(s)": [3.13, 3.14, 3.16, 3.17], "Cl2–Hf(s)": [2.73], "N3–Hf(s)": [2.3]}, "own_bonds_Å": {"Hf1–Cl2": 2.48, "Hf1–N3": 2.0, "Hf1–H4": 1.94, "N3–H5": 1.02}, "bader_charge_e": -0.43, "bader_charges_e": {"Hf1": 1.37, "Cl2": -0.74, "N3": -1.32, "H4": -0.1, "H5": 0.36}, "work_function_eV": {"clean": 2.87, "with_it": 3.07}, "d_band_centre_of_the_bonded_atoms_when_clean_eV": 1.44, "largest_move_of_a_slab_atom_Å": 0.16, "wavenumbers_cm-1": "1316i 69 82 86 141 159 189 280 319 539 623 680 835 1569 3439", "structure_Å": "Hf1 0.00 0.00 2.07; Cl2 -2.18 1.02 2.66; N3 1.88 -0.65 2.25; H4 1.79 0.74 2.01; H5 2.69 -0.76 2.86; Hf(s) -2.09 1.03 -0.06; Hf(s) -1.04 -2.09 -0.07; Hf(s) 2.09 -1.07 0.00; Hf(s) 1.04 2.07 -0.04; N(s) 0.01 -0.01 -0.02"}}, "run_times": ["a search for a fragment's poses with the learned potential PET-MAD (85 atoms): 245 s on 16 vCPUs (Intel Xeon).", "a search for a step's saddles with the learned potential PET-MAD (85 atoms): 830 s on 16 vCPUs (Intel Xeon).", "rev-vdW-DF2 search for a saddle and its ends in our DFT code, with the learned potential PET-MAD choosing the steps (85 atoms): 983 s on 16 vCPUs (Intel Xeon).", "rev-vdW-DF2 relaxation of a slab in our DFT code (80 atoms): 41 s on 16 vCPUs (AMD EPYC).", "rev-vdW-DF2 single point on a slab in our DFT code, with a search for lower electronic states, 3 runs (80 to 85 atoms): 29 to 470 s each on 16 vCPUs (AMD EPYC).", "r²SCAN+rVV10 single point on a slab in our DFT code, with a search for lower electronic states, 2 runs (80 to 85 atoms): 195 to 399 s each on 16 vCPUs (AMD EPYC, Intel Xeon).", "optB88-vdW single point on a slab in our DFT code, with a search for lower electronic states, 2 runs (80 to 85 atoms): 72 to 164 s each on 16 vCPUs (AMD EPYC, Intel Xeon).", "RPBE single point on a slab in our DFT code, with a search for lower electronic states, 2 runs (80 to 85 atoms): 51 to 103 s each on 16 vCPUs (AMD EPYC).", "searches for saddles and their ends with a learned potential, and not DFT (85 atoms): 14 s on one shared H100.", "rev-vdW-DF2 force constants of an adsorbate by finite differences in our DFT code (85 atoms): 1,244 s on 16 vCPUs (Intel Xeon)."]}